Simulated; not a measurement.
{"subject": "InAs with Sb on 1.56% of the As sites (2.8×10²⁰ cm⁻³)", "series": ["Dopants on 1.56% of the As sites of InAs (2.8×10²⁰ cm⁻³)", "Sb on As in InAs"], "host": {"name": "InAs", "space_group": "F-43m", "conventional_vectors_ang": {"a": [6.082, 0.0, 0.0], "b": [0.0, 6.082, 0.0], "c": [0.0, 0.0, 6.082]}, "about": "Its lattice was relaxed beforehand in our DFT code, with r²SCAN+rVV10.", "conduction_edge_at": "Γ", "valence_edge_at": "Γ"}, "cell": {"about": "One neutral dopant in a periodic cell with the undoped lattice, so the dopants form an ordered array, all of them substitutional, with no pairs, clusters or compensating defects. It doesn't show whether so much can be dissolved, or how much of it would be active in a real sample. In particular, one neutral dopant can't form a negative DX centre by taking another's electron.", "formula": "In64As63Sb", "nearest_dopants_apart_ang": 17.2, "vectors_ang": [[0.0, 12.165, 12.165], [12.165, 0.0, 12.165], [12.165, 12.165, 0.0]]}, "structure": {"method": "r²SCAN in VASP 6.6.1 (our patched build), on a k-mesh of 3×3×3, through Γ, with our own optimiser. PBEsol first relaxed 6 starts with no symmetry in a cell of 64 atoms: the dopant on its site, with its neighbours moved out or in, with a bond broken in either of two ways, and shaken. r²SCAN then relaxed the lowest few there, each with the symmetry that it nearly had, and the best once more with no symmetry and a bond stretched. The lowest, and up to three others that might be lower at this concentration, were then relaxed in this cell. A form with less symmetry is taken only if it's lower by about 0.03 eV. In r²SCAN, a dopant whose valence differs from the replaced atom's began with a moment, and unless one is given lost it, or was lower without it. A hybrid's own relaxation, which wasn't run, might trap a carrier that this leaves free.", "site": "As site, beside 4 In", "point_group": "-43m", "keeps_the_site's_symmetry": true, "dopant's_move_ang": 0.0, "bonds_ang": ["In 2.767", "In 2.767", "In 2.767", "In 2.767"], "the_replaced_atom's_bonds_ang": ["In 2.634", "In 2.634", "In 2.634", "In 2.634"], "atoms_near_the_dopant_ang": ["Sb 0.000 0.000 0.000", "In -1.598 1.598 1.597", "In 1.598 -1.598 1.597", "In -1.598 -1.598 -1.598", "In 1.597 1.597 -1.598"]}, "lattice_strain": {"method": "r²SCAN in VASP 6.6.1 (our patched build): the doped cell's stress, less the undoped cell's and corrected for the plane waves' cutoff and the forces left on its atoms, over the host's stiffness. This is the strain that would free the cell, to first order, averaged over the dopant's orientations. It includes the free carriers' own effect. The bands below are at the undoped lattice, and the gap's further change is the undoped host's under this strain, in r²SCAN.", "known_error": "Against measured lattices, for 17 dopants in Si, Ge, diamond, GaAs, GaSb and two oxides, the median error in the strain over the dopants' density was 0.25 Å³, or 9%, with every sign right, which passed our check. In those oxides, Nb's in SrTiO₃ was 1% too large, and Sn's in In₂O₃ 37% too small. It has no layered host.", "mean_linear_strain_percent": 0.113, "linear_strain_over_the_dopants'_density_ang3": 4.08, "gap's_further_change_eV": -0.019}, "bands": {"method": "Each method is a self-consistent run in VASP 6.6.1 (our patched build) on the structure above, with a Gaussian smearing of 0.08 eV and no spin–orbit coupling. Our own script unfolds its orbitals by projecting them on the host's Bloch states. A doped cell's band edge is where most of the weight of the host's edge state has gone, so the dopant's own states may lie in the gap beyond it. Where the dopant splits degenerate states, an edge or valley is the mean of those that fold onto one k-point of the cell. Changes are from the same cell with no dopant, and an edge's own shift is against the mean potential at the cores of the host's atoms beyond the dopant's neighbours. A share on an atom is that of the weight within all the atoms' spheres. Carriers count as free where over half of their orbital (or 35%, if that gives a whole number of them) lies on the host's few states nearest the edge, or nearly all on its nearest dozen, and the edge itself holds some. Two filled orbitals that share one such state evenly count as one. The plane waves reach 330 eV, with the PAW files As_GW, In_d_GW and Sb_GW. The array folds host states near the conduction edge onto each other, and the dopant's self-consistent potential mixes them. The scattering potential is the root-mean-square matrix element between those that first become nearly level, about 1.25 eV from the edge and 0.45 Å⁻¹ apart, times the cell's volume. Where a second band is nearly level at the same wavevector, the mean includes the element with it too, which may be zero by symmetry. In the Born approximation the rate of scattering between them goes as its square. It isn't a mobility, and says nothing of scattering between other states. It's left out where the dopant mixes them strongly with further levels.", "known_error": "For 11 isovalent dopants in tetrahedral hosts and In₂O₃, HSE06's change of gap, with the lattice free, always had the measured sign, and a median error of 0.02 eV, or 18% (15 to 34% in the meta-GGAs). It missed our check on the differences between one host's dopants. In our tests on F in ZnO and Al in Si, a cutoff of 620 eV with finer grids moved the meta-GGAs' change of gap, Fermi level and mass by at most 1%. For Al in 54 atoms of Si, a finer k-mesh moved HSE06's by 3%, 1% and under 1%. The array's shape matters. For 147 dopants in two shapes of cell, scaled to one concentration, r²SCAN's change of gap differed by a median of 0.012 eV (28% of it), and for one in ten by over 0.04 eV, or more than its own size. ", "r²SCAN, a meta-GGA": {"k_mesh": "3×3×3, through Γ", "spin": "It was run without spin.", "outcome": "It gives no free carriers.", "gap_change_eV": 0.004, "conduction_edge": {"shift_eV": 0.022, "weight_kept_percent": 99, "on_the_dopant_percent": 0.6}, "valence_edge": {"shift_eV": 0.018, "weight_kept_percent": 99, "on_the_dopant_percent": 3.3}, "conduction_band_at_the_level_that_one_electron_for_each_dopant_would_reach": {"slope_over_the_undoped_band's": 1.0, "at_each_pair_of_k_points": [1.0, 1.0, 1.0, 1.0], "with_only_the_seven_nearest_put_down_to_the_array": 1.0, "with_the_array's_own_slowing": 1.0, "weight_kept_percent": 99, "on_the_dopant_percent": 0.5, "on_the_replaced_atom_when_undoped_percent": 0.6}, "scattering_potential_for_electrons_eV_ang3": 53.0}, "TASK, a meta-GGA made for band gaps": {"k_mesh": "3×3×3, through Γ", "spin": "It was run without spin.", "outcome": "It gives no free carriers.", "gap_change_eV": 0.0, "conduction_edge": {"shift_eV": 0.021, "weight_kept_percent": 99, "on_the_dopant_percent": 0.6}, "valence_edge": {"shift_eV": 0.021, "weight_kept_percent": 99, "on_the_dopant_percent": 3.4}, "conduction_band_at_the_level_that_one_electron_for_each_dopant_would_reach": {"slope_over_the_undoped_band's": 1.0, "at_each_pair_of_k_points": [1.0, 1.0, 1.0, 1.0], "with_only_the_seven_nearest_put_down_to_the_array": 1.0, "with_the_array's_own_slowing": 1.0, "weight_kept_percent": 99, "on_the_dopant_percent": 0.5, "mostly_in_its_shell": "p", "on_the_replaced_atom_when_undoped_percent": 0.7}, "scattering_potential_for_electrons_eV_ang3": 58.0}, "LAK, a meta-GGA made for gaps and bonding": {"k_mesh": "3×3×3, through Γ", "spin": "It was run without spin.", "outcome": "It gives no free carriers.", "gap_change_eV": -0.001, "conduction_edge": {"shift_eV": 0.02, "weight_kept_percent": 99, "on_the_dopant_percent": 0.6}, "valence_edge": {"shift_eV": 0.021, "weight_kept_percent": 98, "on_the_dopant_percent": 3.7}, "gap_between_the_cell's_filled_and_empty_bands_at_the_k_points_run_eV": 0.588, "conduction_band_at_the_level_that_one_electron_for_each_dopant_would_reach": {"slope_over_the_undoped_band's": 1.0, "at_each_pair_of_k_points": [1.0, 1.0, 1.0, 1.0], "with_only_the_seven_nearest_put_down_to_the_array": 1.0, "with_the_array's_own_slowing": 1.0, "weight_kept_percent": 99, "on_the_dopant_percent": 0.5, "mostly_in_its_shell": "p", "on_the_replaced_atom_when_undoped_percent": 0.6}, "scattering_potential_for_electrons_eV_ang3": 53.0}, "no_result": {"HSE06": "It wasn't run in this cell."}}, "run_times": ["PBEsol relaxation of a doped cell in VASP, 6 runs (64 atoms): 209 to 780 s each on 8 vCPUs (AMD EPYC, Intel Xeon).", "r²SCAN relaxation of a doped cell in VASP (64 atoms): 657 s on 16 vCPUs (AMD EPYC).", "r²SCAN relaxation of a doped cell in VASP, 2 runs (64 to 128 atoms): 2,474 to 3,208 s each on 32 vCPUs (AMD EPYC).", "r²SCAN bands of the doped cell in VASP (128 atoms): 6,717 s on 32 vCPUs (Intel Xeon).", "r²SCAN bands of the undoped cell in VASP (128 atoms): 3,696 s on 32 vCPUs (AMD EPYC).", "TASK bands of the doped cell in VASP (128 atoms): 4,297 s on 32 vCPUs (AMD EPYC).", "TASK bands of the undoped cell in VASP (128 atoms): 4,519 s on 32 vCPUs (AMD EPYC).", "LAK bands of the doped cell in VASP (128 atoms): 3,352 s on 32 vCPUs (AMD EPYC).", "LAK bands of the undoped cell in VASP (128 atoms): 5,405 s on 32 vCPUs (AMD EPYC).", "r²SCAN stress of the doped cell in VASP (128 atoms): 3,450 s on 32 vCPUs (AMD EPYC).", "r²SCAN stress of the undoped cell in VASP (128 atoms): 3,291 s on 32 vCPUs (AMD EPYC)."]}